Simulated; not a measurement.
{"formula": "BaSn2Te3", "space_group": "Pmc2_1", "property": "Mössbauer parameters", "of": {"nucleus": "119Sn"}, "method": {"name": "r²SCAN+rVV10", "program": "dft", "known_error": "In our tests its isomer shifts missed 27 measured ones by 0.12 mm/s on average, and its splittings were typically a quarter off, and too large for tin(II)."}, "notes": ["The parameters are for atoms at rest. Velocities are for the γ ray of 23.87 keV. The splitting has the sign of eQVzz, for the excited level's tabulated quadrupole moment Q of −132 mb (Stone, IAEA, INDC(NDS)-0833, 2021). A site's number counts its element's sites in the structure's order.", "The isomer shift is against CaSnO₃ or SnO₂, from the density at the nucleus by a straight line that is fitted to the measured shifts of 27 sites. How well it ranks similar crystals hasn't been tested.", "Spin–orbit coupling is left out, which can move the gradients at and beside Sn and Te. In our tests it moved some heavy elements' by next to nothing, and Bi's in Bi₂Se₃ by over half.", "The remaining notes are on the crystal's structure and ground state.", "Without spin–orbit coupling, a narrow gap in r²SCAN+rVV10 of a compound of Sb, Te, Hg or Tl can be too wide as well as too narrow."], "values": {"sites": {"Sn1": {"isomer_shift_mm_per_s": 3.23, "quadrupole_splitting_mm_per_s": 0.74, "Vzz_1e21_V_per_m2": -8.89, "asymmetry": 0.16, "Vzz_axis": "towards a neighbouring Te"}, "Sn2": {"isomer_shift_mm_per_s": 3.53, "quadrupole_splitting_mm_per_s": -0.33, "Vzz_1e21_V_per_m2": 3.95, "asymmetry": 0.29, "Vzz_axis": "along a"}}, "mean_isomer_shift_mm_per_s": 3.38}, "structure": {"cell": {"a": 4.42, "b": 11.832, "c": 8.102}, "sites": [["Ba", "2a", 0, 0.1312, 0], ["Sn", "2a", 0, 0.1827, 0.4575], ["Sn", "2b", 0.5, 0.4934, 0.4932], ["Te", "2a", 0, 0.3756, 0.6815], ["Te", "2b", 0.5, 0.0679, 0.6792], ["Te", "2b", 0.5, 0.2997, 0.2246]], "relaxed_in": "r²SCAN+rVV10", "starting_structure": "a calculated one from the Alexandria database"}, "ground_state": {"method": "r²SCAN+rVV10", "program": "dft", "energy_above_hull_meV_per_atom": 55, "magnetic_order": "none"}, "notes_on_the_results": {"notes": ["By Löwdin's projections, Sn1's valence shell holds 1.76 s and 2.02 p electrons, of which the p orbital along the axis of Vzz holds 0.72 electrons, and the two across it 0.65 each on average; Sn2's valence shell holds 1.89 s and 1.92 p electrons, of which the p orbital along the axis of Vzz holds 0.60 electrons, and the two across it 0.66 each on average. These counts move charge from anions to cations, so they compare only between sites with like neighbours, and to about 0.03 electron. In our tests an imbalance of under 0.2 electron followed the gradient poorly. In a few test crystals an s electron was worth about +3.6 mm/s of shift, and a p electron −0.4."]}, "run_times": {"this_property": ["r²SCAN+rVV10 single point with electric field gradients (12 atoms, 120 k-points): 64 s on 4 vCPUs (Intel Xeon).", "r²SCAN+rVV10 single point (12 atoms, 120 k-points): 2.3 min on 4 vCPUs (Intel Xeon).", "Together these used 13 vCPU-minutes."]}}